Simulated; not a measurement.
{"formula": "Mn2Co21B6", "space_group": "Fm-3m", "property": "thermal expansion", "method": {"name": "the quasi-harmonic approximation to first order (Grüneisen's relation), by finite displacements in r²SCAN", "program": "The DFT code for the forces and stresses, with our own scripts for the phonons and their sums", "known_error": "In our test of r²SCAN on 24 metals, mostly elements, the mean coefficient near 300 K was typically 10% from the measured one, and nine in ten were within 27%."}, "notes": ["The phonons are frozen waves at one special wavevector, in a supercell of 58 atoms, with the crystal pulled and pushed by up to 0.8%.", "The modes and the stiffness are kept as at 0 K, so above 300 K a real crystal's coefficient usually rises further than these do.", "The full quasi-harmonic approximation, which lets the crystal soften as it swells, is no surer than the first order. Here it takes each frequency as a straight line in the strain, which raised its value by 1 to 8% in our test on seven cubic crystals.", "In our test, a finer set of wavevectors typically moved the Grüneisen parameter of a group of modes by under 0.1, but by up to 0.4, and its mean frequency by up to 6%.", "Left out are defects, melting and other changes of phase, and any anharmonicity beyond the modes' shift with strain.", "The spins are held in their order of 0 K at every temperature, so the change of volume as that order is lost, as in Invar, is left out too, as is their heat capacity.", "In our test the first-order coefficient in plain r²SCAN was 15% too low for Ti, and 11% for Cu.", "In our test of r²SCAN on magnetic metals, the mean coefficient was 1% too high for Fe, 18% too high for Co, 19% too low for Ni (against values from memory), and 2.4 times the measured one for Cr, which is near its Néel point.", "The electrons are smeared by 0.25 eV, which weakens any anomaly that comes from the Fermi surface.", "A mean coefficient is over the directions, and at one temperature unless a range is named. The bulk moduli are Reuss's bound. Those at 0 and 300 K are the static lattice's at those temperatures' volumes, so they have only the softening that comes from swelling. The modes are grouped by frequency, and their Grüneisen parameters are weighted by heat capacity. Those, the thermal pressures and any compliances are at the volume of 0 K with zero-point motion, and the mean coefficient is the thermal pressure over three times the modulus there.", "The remaining notes are on the crystal's structure and ground state.", "r²SCAN puts the magnetic metals Cr, Fe and Co too low in energy beside many of their compounds, so one that has been made can seem unstable, most of all where that element is among its competing phases.", "r²SCAN can give a metal moments that are too large, or that the real one lacks, and can choose the wrong order."], "values": {"mean_linear_expansion_at_300_K_1e-6_per_K": 12.3, "mean_linear_expansion_by_temperature_1e-6_per_K": {"100 K": 6.4, "200 K": 10.7, "300 K": 12.3, "400 K": 13.1, "500 K": 13.4, "700 K": 13.8, "1000 K": 14.0, "1300 K": 14.0}, "mean_linear_expansion_from_300_to_1000_K_1e-6_per_K": 13.6, "fully_quasi_harmonic_expansion_at_300_K_1e-6_per_K": 13.2, "mean_gruneisen_parameter_at_300_K": 1.99, "mean_frequency_by_third_of_the_modes_cm-1": {"lowest": 142, "middle": 222, "highest": 424}, "gruneisen_parameter_by_third_of_the_modes": {"lowest": 2.2, "middle": 2.0, "highest": 1.9}, "part_of_mean_expansion_by_third_of_the_modes_1e-6_per_K": {"lowest": 5.0, "middle": 4.1, "highest": 3.2}, "thermal_pressure_at_300_K_MPa_per_K": 7.5, "zero_point_swelling_percent_of_volume": 0.77, "volume_at_300_K_Å3_per_atom": 9.88, "density_at_300_K_g_per_cm3": 8.19, "static_bulk_modulus_GPa": 207, "bulk_modulus_at_0_K_GPa": 202, "bulk_modulus_at_300_K_GPa": 197, "heat_capacity_at_constant_pressure_at_300_K_J_per_K_mol_atoms": 22.7, "specific_heat_at_300_K_J_per_g_K": 0.466, "electrons_part_of_heat_capacity_J_per_K_mol_atoms": 0.7}, "structure": {"cell": {"a": 10.414}, "sites": [["Mn", "8c", 0.25, 0.25, 0.25], ["Co", "4a", 0, 0, 0], ["Co", "32f", 0.3832, 0.3832, 0.3832], ["Co", "48h", 0, 0.1716, 0.1716], ["B", "24e", 0.2727, 0, 0]], "relaxed_in": "r²SCAN", "starting_structure": "a calculated one from the Materials Project"}, "ground_state": {"method": "r²SCAN", "program": "dft", "energy_above_hull_meV_per_atom": 44, "magnetic_order": "ferromagnetic"}, "notes_on_the_results": {"notes": ["The wavevectors were chosen by the learned potential PET-OMat, which gives 13.1 × 10⁻⁶/K for the mean coefficient, on a structure that the potential relaxed and DFT didn't. In our tests on smaller cells such a set typically missed a denser one's mean coefficient by 1%, and one time in ten by 4%.", "No mode at these wavevectors has a negative Grüneisen parameter.", "In DFT the crystal passes our test of stability at the wavevectors that give these numbers, near the volume that zero-point motion gives it. It is stable throughout the zone in the learned potential PET-OMat, on a structure that the potential relaxed and DFT didn't.", "A separate calculation of its harmonic spectrum, by frozen waves, found no imaginary mode at its own wavevectors."]}, "run_times": {"this_property": ["The learned potential PET-OMat, relaxation, and quasi-harmonic phonons in supercells (29-atom unit cell): 2.8 min on 4 vCPUs (AMD EPYC).", "r²SCAN single point, 12 runs (29 atoms, 5×5×5 k-mesh, spin-polarised): 53 s to 2.7 min each on 4 vCPUs (AMD EPYC), summing to 16 min.", "r²SCAN single point, 18 runs (58 atoms, 60 k-points, spin-polarised): 17 to 33 min each on 16 vCPUs, summing to 8.0 h.", "Together these used 129 vCPU-hours."]}}